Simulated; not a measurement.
{"formula": "U2Co2In", "space_group": "P4/mbm", "property": "magnetic ordering temperature, exchange couplings and magnons", "method": {"name": "r²SCAN linear response, with a classical Monte Carlo", "program": "The DFT code and UppASD 6.0.2"}, "notes": ["The spins are turned slightly, with all the electrons free to relax, and the energy is mapped on E = −Σ J e·e over pairs of unit vectors, so a positive J favours parallel spins.", "The response is on a k-mesh of 500 points, with 112 empty bands and a smearing of 0.1 eV.", "The Curie–Weiss temperature is much rougher than an ordering temperature, and can have the wrong sign where couplings compete.", "The remaining notes are on the crystal's structure and ground state.", "r²SCAN puts the magnetic metals Cr, Fe and Co too low in energy beside many of their compounds, so one that has been made can seem unstable, most of all where that element is among its competing phases.", "A partly filled 5f shell has several states in r²SCAN, and a calculation can end in one that is up to 0.1 eV per atom above the lowest, with another gap and another ranking of the magnetic orders. In our tests, r²SCAN's volumes for metals with moments on uranium ran from 4% too small to 7% too large.", "DFT can miss strong correlation in the 5f bands of uranium, so the real states at the Fermi level may be quite different.", "r²SCAN can give a metal moments that are too large, or that the real one lacks, and can choose the wrong order."], "caution": "Some of these results are doubtful; see the notes after them.", "structure": {"cell": {"a": 7.436, "c": 3.39}, "sites": [["U", "4g", 0.1625, 0.6625, 0], ["Co", "4h", 0.3615, 0.8615, 0.5], ["In", "2b", 0, 0, 0.5]], "relaxed_in": "r²SCAN", "starting_structure": "a calculated one from the Materials Project"}, "values": {"curie_temperature_K": null}, "measured": ["Measurements find no magnetic order (quoted by Pospíšil et al., arXiv:2001.04196, 2020)."], "ground_state": {"method": "r²SCAN", "program": "dft", "energy_above_hull_meV_per_atom": 97, "magnetic_order": "ferrimagnetic"}, "notes_on_the_results": {"notes": ["Because of the f moments of U, none of the figures below is given as a value.", "In this calculation it is a metal. Its spins are U 2.33 and Co 0.75 μB, with what they induce around them. Spin–orbit coupling is left out, and the functional describes the f moments of U badly, so what follows may be far from the truth.", "The chief couplings in meV, each with the first atom's number of such neighbours and how their spins lie: U–Co −42.7 (2 at 2.69 Å, opposed), −31.7 (4 at 2.81 Å, opposed); Co–Co +3.7 (1 at 2.91 Å, parallel), +3.2 (2 at 3.39 Å, parallel), −3.4 (4 at 4.07 Å, parallel); U–U −9.8 (2 at 3.39 Å, parallel), +6.5 (1 at 3.42 Å, parallel), −6.7 (4 at 3.94 Å, parallel), +15.9 (2 at 4.81 Å, parallel). They are chosen by strength, number and nearness, and the strongest left out is U–U +4.2 (1 at 7.10 Å, parallel).", "All of one atom's couplings add up to: U +229, Co +185 meV. In such a sum each counts as positive where it favours this order. The model fades them out between 7 and 14 Å, and each sum is of the faded ones, though the chief couplings are given whole. In the model, parallel spins lie 216 meV per spin above this order, with the structure held.", "In the model this order is stable against every small turn, so no spiral, canting or other order lies lower.", "In a classical Monte Carlo (UppASD) it orders at 549 K, against 805 K in mean field. Pairs with the small moments of Co carry 79% of the couplings. Such moments change their size as they turn, which the model leaves out, so the temperatures are rough. The Curie–Weiss temperature is −452 K. In a ferrimagnet the Curie–Weiss temperature describes only the susceptibility far above the transition, and says little about the transition itself.", "Magnons, by UppASD's linear spin-wave theory without anisotropy: their band is 558 meV wide, and the stiffness D of ħω = Dq² is 658 meV Å². That is an exchange stiffness A of 8.9 pJ/m. The higher magnons would be broadened by the electrons' spin flips.", "The remaining notes are on the crystal's structure and ground state.", "The ground state's moments on uranium are the spins alone, without the orbital moments that spin–orbit coupling brings. The real moments on uranium, and their order, may be quite different, and in many such metals they vanish."]}, "run_times": {"this_property": ["r²SCAN single point (10 atoms, 72 k-points, spin-polarised, light settings): 28 s on 4 vCPUs (AMD EPYC).", "r²SCAN single point with exchange couplings (10 atoms, 500 k-points, spin-polarised): 44 min on 16 vCPUs (AMD EPYC).", "UppASD, classical Heisenberg Monte Carlo temperature scan with the model's ground state and spin waves (8 spins and 1,896 couplings per cell, supercells of some thousands of spins): 27 s on 16 vCPUs (AMD EPYC).", "Together these used 12 vCPU-hours."]}}